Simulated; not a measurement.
{"formula": "Cs3BiO3", "space_group": "P2_13", "property": "band gap under pressure", "method": {"name": "r²SCAN+rVV10, from cells of slightly less and more volume with the shape and atoms relaxed, at 0 K", "program": "dft", "known_error": "In our tests of r²SCAN on nine mostly stiff crystals without moments, the gap's dE/d ln V was on average 1.0 eV from the measured one and its dE/dP 7 meV per GPa, though a soft crystal's error per GPa can be many times that."}, "notes": ["The slopes leave out spin–orbit coupling, which can change them.", "The remaining notes are on the crystal's structure and ground state.", "Without spin–orbit coupling, a wide gap in r²SCAN+rVV10 of an oxide of Bi is typically within about 10% of the measured edge of absorption."], "caution": "The crystal's structure or ground state is in some doubt; see the notes after the results.", "values": {"gap_slope_with_pressure_meV_per_GPa": 74.8, "gap_slope_with_log_volume_eV": -1.59, "least_direct_gap_slope_with_log_volume_eV": -1.48, "hydrostatic_bulk_modulus_GPa": 21.2}, "structure": {"cell": {"a": 9.126}, "sites": [["Cs", "4a", 0.0289, 0.0289, 0.0289], ["Cs", "4a", 0.532, 0.532, 0.532], ["Cs", "4a", 0.7716, 0.7716, 0.7716], ["Bi", "4a", 0.2607, 0.2607, 0.2607], ["O", "12b", 0.0385, 0.255, 0.2979]], "relaxed_in": "r²SCAN+rVV10", "starting_structure": "a calculated one from the Materials Project"}, "ground_state": {"method": "r²SCAN+rVV10", "program": "dft", "energy_above_hull_meV_per_atom": 0, "band_gap_eV": 3.56, "band_gap_with_spin_orbit_eV": 3.5, "magnetic_order": "none"}, "notes_on_the_results": {"notes": ["With 2% less and more volume (steps of 0.02 in ln V), and the shape and atoms relaxed, the pressure changes by +0.45 and −0.40 GPa, which is a bulk modulus of 21.2 GPa.", "The r²SCAN+rVV10 gap changes by +31 meV when squeezed and by −33 meV when stretched, so dE/d ln V is −1.59 eV and dE/dP is 74.8 meV per GPa.", "The least direct gap changes by +28 meV when squeezed and by −31 meV when stretched, so its dE/d ln V is −1.48 eV and its dE/dP is 69.6 meV per GPa.", "The remaining notes are on the crystal's structure and ground state.", "Learned potentials relaxed some other structures of this formula and put them higher, and DFT didn't calculate them, so one may still be lower."]}, "run_times": {"this_property": ["r²SCAN+rVV10 relaxation in a fixed cell, 3 runs (28 atoms, 54 k-points): from 28 s (3 steps) to 45 s (5 steps) on 16 vCPUs (AMD EPYC), summing to 1.9 min.", "r²SCAN+rVV10 single point with band energies, 3 runs (28 atoms, 3×3×3 k-mesh, bands at 7 k-points): 13 to 14 s each on 16 vCPUs (AMD EPYC), summing to 41 s.", "Together these used 41 vCPU-minutes."]}}